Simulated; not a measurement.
{"formula": "CrMoF6", "space_group": "R-3", "property": "band gap and magnetic moments under pressure", "method": {"name": "r²SCAN+U (U = 1 eV on Cr and 2.7 eV on Mo), from cells of slightly less and more volume with the shape and atoms relaxed, at 0 K", "program": "dft", "known_error": "In our tests of r²SCAN on nine mostly stiff crystals without moments, the gap's dE/d ln V was on average 1.0 eV from the measured one and its dE/dP 7 meV per GPa, though a soft crystal's error per GPa can be many times that, and those tests say nothing of a magnet's slopes."}, "notes": ["The remaining notes are on the crystal's structure and ground state.", "The gap in r²SCAN+U may be too narrow, but a U on Mo or W can also open a gap in a crystal that is really a metal.", "r²SCAN+U can choose the wrong magnetic order, or give one to a crystal that really has none."], "caution": "Some of these results are doubtful; see the notes after them.", "values": {"gap_slope_with_pressure_meV_per_GPa": 19.0, "gap_slope_with_log_volume_eV": -0.55, "least_direct_gap_slope_with_log_volume_eV": -1.13, "log_moment_slope_with_log_volume": 0.0, "hydrostatic_bulk_modulus_GPa": 28.7}, "structure": {"cell": {"a": 5.067, "c": 13.883}, "sites": [["Cr", "3a", 0, 0, 0], ["Mo", "3b", 0, 0, 0.5], ["F", "18f", 0.0156, 0.3725, 0.7467]], "relaxed_in": "r²SCAN+U (U = 1 eV on Cr and 2.7 eV on Mo)", "starting_structure": "a calculated one from the Materials Project"}, "ground_state": {"method": "r²SCAN+U", "program": "dft", "energy_above_hull_meV_per_atom": 0, "band_gap_eV": 3.07, "magnetic_order": "ferrimagnetic"}, "notes_on_the_results": {"notes": ["With 2% less and more volume (steps of 0.02 in ln V), and the shape and atoms relaxed, in the same magnetic order, the pressure changes by +0.63 and −0.52 GPa, which is a bulk modulus of 28.7 GPa. Each 1% of volume changes a by 0.53% and c by −0.05%.", "The r²SCAN+U gap changes by +10 meV when squeezed and by −12 meV when stretched, so dE/d ln V is −0.55 eV and dE/dP is 19.0 meV per GPa.", "The least direct gap changes by +22 meV when squeezed and by −23 meV when stretched, so its dE/d ln V is −1.13 eV and its dE/dP is 39.2 meV per GPa.", "The integral of the spin density's size, which is 0.73 μB per atom, changes by −0.01% when squeezed and by 0.00% when stretched, so d ln m/d ln V is 0.00.", "A slope of under 1 eV in the volume is within the method's error, so even its sign is unsure.", "The remaining notes are on the crystal's structure and ground state.", "The crystal's relaxation began in space group P-1 with 8 atoms in the primitive cell, and ended within 0.03 Å of the higher symmetry of space group R-3."]}, "run_times": {"this_property": ["r²SCAN+U relaxation in a fixed cell, 9 runs (8 atoms, 448 k-points, spin-polarised): from 13 s (1 step) to 26 s (4 steps) on 16 vCPUs, summing to 3.4 min.", "r²SCAN+U single point with band energies, 3 runs (8 atoms, 448 k-points, bands at 157 k-points, spin-polarised): 14 to 18 s each on 16 vCPUs (AMD EPYC), summing to 46 s.", "Together these used 66 vCPU-minutes."]}}